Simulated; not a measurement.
{"formula": "Er2(SO4)3", "space_group": "Pbcn", "property": "relaxed structure and formation energy", "method": {"name": "r²SCAN", "program": "our DFT code", "known_error": "On compounds of trivalent lanthanides with 4f in the core in our tests, it missed measured volumes by 1.5% and five formation enthalpies by 0.1 eV per atom on average. Its competing phases and elements may have used any of our builds. Put on one zero, their energies agreed within 0.13 meV per atom in nine of ten, but about one magnetic run in fifty ended in another state."}, "notes": ["A learned potential took the relaxation's first steps, and DFT finished it. No distortion of lower symmetry was looked for, except any that an order of spins or orbitals brings, so the crystal may be unstable against one.", "The hull is built from a list of measured and predicted phases of these elements, in the same method. Most of those were relaxed by a learned potential and then loosely by DFT, which in a few left the potential's cell as it was.", "A label such as S1 counts that element's sites, in the structure's order.", "Er is calculated as trivalent, with its 4f electrons held in the core, so their moment and levels are left out. Its PAW file is pslibrary's, regenerated with an added f projector that was set by agreement with VASP.", "Holding 4f in the core leaves false steps in formation energy from one lanthanide to the next. In our tests against measurement, and relative to La₂O₃, the sesquioxides in plain r²SCAN are bound too weakly by 0.4 eV for each Pr, 0.25 for Nd and 0.1 for Sm, and too strongly by up to 0.1 for Tb to Er and 0.2 for Tm. Gd's and Lu's, with 4f in the valence, are 0.15 and 0.2 too weak on that scale. The steps are smaller in alloys. The energy above the hull mostly cancels these steps. A frozen 4f shell overstates the lanthanides' contraction. In our r²SCAN tests against measured cells, insulators' volumes were typically 2% too large with Pr or Nd and 1 to 2% too small with Dy to Tm, against 0.5% too large with Y, La or Lu.", "The gap in r²SCAN is usually too narrow, but the 4f levels that are left out, above all Pr's and Tb's, can really lie inside a wide gap, and make the real one narrower still."], "values": {"formation_energy_eV_per_atom": -2.342, "energy_above_hull_meV_per_atom": 0, "band_gap_eV": 6.67, "gap_is_direct": true, "least_direct_gap_eV": 6.67, "density_g_per_cm3": 3.84, "volume_Å3_per_atom": 15.85, "magnetic_order_without_4f_moments": "none", "dimensions_of_bonding": 3, "is_polar": false, "nearest_neighbours_Å": {"S–O": 1.47, "Er–O": 2.19}, "neighbours": {"Er": "6 O at 2.19 to 2.22 Å [ErO₆ octahedron, angles 87 to 95°]", "S1 and S2": "4 O at 1.47 Å", "O1, O2, O3, O4, O5 and O6": "1 S at 1.47 Å and 1 Er at 2.19 to 2.22 Å"}, "lowest_mixture_of_other_formulas": [{"formula": "Er2O2(SO4)", "space_group": "C2/c", "share_of_atoms": 0.529, "formation_energy_eV_per_atom": -2.985, "structure_is_by_analogy": true}, {"formula": "SO3", "space_group": "P2_1/c", "share_of_atoms": 0.471, "formation_energy_eV_per_atom": -1.117, "structure_is_from": "the Materials Project"}], "energy_above_that_mixture_meV_per_atom": -236}, "measured": ["Measured: density 3.678 g/cm³ (orthorhombic).", "Measured: volume 16.20 Å³/atom (diffraction)."], "structure": {"cell": {"a": 12.711, "b": 9.167, "c": 9.251}, "sites": [["Er", "8d", 0.1178, 0.2506, 0.0372], ["S", "4c", 0, 0.5332, 0.25], ["S", "8d", 0.146, 0.1056, 0.3873], ["O", "8d", 0.0406, 0.1627, 0.4208], ["O", "8d", 0.0575, 0.3738, 0.8524], ["O", "8d", 0.076, 0.4411, 0.172], ["O", "8d", 0.1473, 0.0538, 0.9059], ["O", "8d", 0.1736, 0.1407, 0.2366], ["O", "8d", 0.2228, 0.1724, 0.4863]], "relaxed_in": "r²SCAN", "before_relaxation": {"source": "a calculated one from the Materials Project", "space_group": "Pbcn", "cell": {"a": 12.694, "b": 9.149, "c": 9.207}, "sites": [["Er", "8d", 0.1181, 0.2505, 0.0364], ["S", "4c", 0, 0.5338, 0.25], ["S", "8d", 0.1456, 0.1066, 0.3885], ["O", "8d", 0.0405, 0.1632, 0.4227], ["O", "8d", 0.0602, 0.3734, 0.8494], ["O", "8d", 0.0738, 0.4419, 0.1682], ["O", "8d", 0.1474, 0.0525, 0.9067], ["O", "8d", 0.1728, 0.1421, 0.2377], ["O", "8d", 0.2223, 0.1734, 0.4875]]}}, "notes_on_the_results": {"notes": ["Through its 6 O, Er shares corners with 6 S. Through its 4 O, each S shares corners with 4 Er.", "The formation energy is relative to hcp Er (taken without spin, though weak 5d moments would lower that metal by about 20 meV per atom in r²SCAN with 4f frozen), orthorhombic S₈ and O₂ molecules.", "Another structure of this formula, one built by analogy with a form of Ho₂S₃O₁₂, in space group R-3c, is level with the crystal, and its volume is about 5% larger.", "The relaxed crystal is itself among the listed phases, one from the Materials Project, and the Materials Project or the COD lists a sample in its space group.", "No moments survive from a start with parallel spins.", "The band gap is direct, at Γ."]}, "run_times": {"relaxation_and_ground_state": ["The learned potential PET-OMat, first guess at the structure, which DFT may not use (68 atoms): 18 s on 4 vCPUs (AMD EPYC).", "Our DFT code, r²SCAN single point, 2 runs (68 atoms): 19 s (36 k-points) and 21 s (8 k-points, spin-polarised) on 16 vCPUs (AMD EPYC).", "Our DFT code, r²SCAN relaxation (68 atoms, 8 k-points, 6 steps): 26 s on 16 vCPUs (AMD EPYC).", "Our DFT code, r²SCAN single point with band energies, 2 runs (68 atoms, 8 k-points): 14 s (bands at 4 k-points) and 48 s (bands at 47 k-points) on 16 vCPUs (AMD EPYC).", "Together these used 35 vCPU-minutes."]}}